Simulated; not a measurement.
{"formula": "NiRe2O8", "space_group": "C2/m", "property": "shifts of the vibrations at Γ with pressure", "method": {"name": "harmonic modes at Γ, from force constants by displacements in r²SCAN+U+rVV10, in cells with 2% less and more volume, with the shape and atoms relaxed, in the same magnetic order", "program": "The DFT code, with our own scripts for the modes and their slopes", "known_error": "We haven't tested a magnet's slopes against measurement, but in 14 insulators without moments, half of 62 measured slopes, all under 10 cm⁻¹ per GPa, were met within 0.4."}, "notes": ["A Grüneisen parameter is −d ln ν/d ln V, and a slope is that times the frequency over the bulk modulus, both at zero pressure and 0 K.", "Under 50 cm⁻¹ neither a Grüneisen parameter nor a slope counts as a value, since a small error in the forces can change them much.", "In our tests, two codes' Grüneisen parameters differed by up to 0.15 for lines above 170 cm⁻¹, and mostly by up to 0.4 for those from 90 to 150, and none under 90 was compared. For a line near 90 cm⁻¹ that pressure softens fast, they were −5.9 and −4.4.", "Polar modes are taken at their transverse frequencies.", "The magnetic order lowers the symmetry, and so splits some lines. Their means are given.", "The cell's angles change too, so the axes' changes needn't add up to the volume's.", "The values leave out spin–orbit coupling.", "The remaining notes are on the crystal's structure and ground state.", "In our tests on oxides of divalent Mn or Ni, the gap in r²SCAN with a U was mostly too narrow, by up to 1.8 eV.", "r²SCAN+U+rVV10 can choose the wrong magnetic order, or give one to a crystal that really has none."], "caution": "Some of these results are doubtful; see the notes after them.", "structure": {"cell": {"a": 9.624, "b": 5.747, "c": 5.658, "beta": 91.65}, "sites": [["Ni", "2a", 0, 0, 0], ["Re", "4i", 0.3277, 0, 0.294], ["O", "4i", 0.1483, 0, 0.2579], ["O", "4i", 0.3623, 0, 0.5924], ["O", "8j", 0.1069, 0.2506, 0.8335]], "relaxed_in": "r²SCAN+U+rVV10 (U = 2.4 eV on Ni)", "starting_structure": "a calculated one from the Materials Project"}, "values": {"highest_mode_slope_cm-1_per_GPa": -7.8, "highest_mode_gruneisen_parameter": -0.07, "least_gruneisen_parameter_of_modes_from_50_cm-1": -0.4, "modes": [{"frequency_cm-1": 35, "symmetry": "Bg", "allowed_in": "Raman", "gruneisen_parameter": null, "slope_cm-1_per_GPa": null, "kinetic_energy_and_motion": "O 77%, Re 23%; turns ReO₄ groups"}, {"frequency_cm-1": 67, "symmetry": "Ag", "allowed_in": "Raman", "gruneisen_parameter": 3.9, "slope_cm-1_per_GPa": 27.1, "kinetic_energy_and_motion": "Re 70%, O 30%; shifts ReO₄ groups"}, {"frequency_cm-1": 97, "symmetry": "Bg", "allowed_in": "Raman", "gruneisen_parameter": 6.7, "slope_cm-1_per_GPa": 66.9, "kinetic_energy_and_motion": "O 83%, Re 17%; turns ReO₄ groups"}, {"frequency_cm-1": 119, "symmetry": "Ag", "allowed_in": "Raman", "gruneisen_parameter": 0.6, "slope_cm-1_per_GPa": 7.8, "kinetic_energy_and_motion": "Re 78%, O 22%; shifts ReO₄ groups"}, {"frequency_cm-1": 136, "symmetry": "Bg", "allowed_in": "Raman", "gruneisen_parameter": 2.3, "slope_cm-1_per_GPa": 31.6, "kinetic_energy_and_motion": "O 62%, Re 38%"}, {"frequency_cm-1": 139, "symmetry": "Au", "allowed_in": "infrared", "gruneisen_parameter": 1.1, "slope_cm-1_per_GPa": 16.3, "kinetic_energy_and_motion": "O 100%; turns ReO₄ groups"}, {"frequency_cm-1": 150, "symmetry": "Bu", "allowed_in": "infrared", "gruneisen_parameter": 0.8, "slope_cm-1_per_GPa": 12.5, "kinetic_energy_and_motion": "O 85%; turns ReO₄ groups"}, {"frequency_cm-1": 163, "symmetry": "Ag", "allowed_in": "Raman", "gruneisen_parameter": 1.4, "slope_cm-1_per_GPa": 22.8, "kinetic_energy_and_motion": "O 84%, Re 16%; turns ReO₄ groups"}, {"frequency_cm-1": 175, "symmetry": "Au", "allowed_in": "infrared", "gruneisen_parameter": 1.58, "slope_cm-1_per_GPa": 28.4, "kinetic_energy_and_motion": "O 93%; turns ReO₄ groups"}, {"frequency_cm-1": 226, "symmetry": "Bu", "allowed_in": "infrared", "gruneisen_parameter": -0.4, "slope_cm-1_per_GPa": -9.2, "kinetic_energy_and_motion": "Ni 68%, O 16%, Re 15%"}, {"frequency_cm-1": 234, "symmetry": "Bu", "allowed_in": "infrared", "gruneisen_parameter": 0.02, "slope_cm-1_per_GPa": 0.6, "kinetic_energy_and_motion": "Ni 80%"}, {"frequency_cm-1": 237, "symmetry": "Au", "allowed_in": "infrared", "gruneisen_parameter": 0.35, "slope_cm-1_per_GPa": 8.5, "kinetic_energy_and_motion": "Ni 81%"}, {"frequency_cm-1": 306, "symmetry": "Bu", "allowed_in": "infrared", "gruneisen_parameter": -0.25, "slope_cm-1_per_GPa": -7.8, "kinetic_energy_and_motion": "O 87%; bends ReO₄ groups"}, {"frequency_cm-1": 323, "symmetry": "Au", "allowed_in": "infrared", "gruneisen_parameter": 0.1, "slope_cm-1_per_GPa": 3.5, "kinetic_energy_and_motion": "O 81%, Re 17%; bends ReO₄ groups"}, {"frequency_cm-1": 326, "symmetry": "Bu", "allowed_in": "infrared", "gruneisen_parameter": -0.34, "slope_cm-1_per_GPa": -11.2, "kinetic_energy_and_motion": "O 89%; bends ReO₄ groups"}, {"frequency_cm-1": 331, "symmetry": "Bg", "allowed_in": "Raman", "gruneisen_parameter": -0.13, "slope_cm-1_per_GPa": -4.5, "kinetic_energy_and_motion": "O 94%; bends ReO₄ groups"}, {"frequency_cm-1": 336, "symmetry": "Ag", "allowed_in": "Raman", "gruneisen_parameter": -0.23, "slope_cm-1_per_GPa": -7.9, "kinetic_energy_and_motion": "O 96%; bends ReO₄ groups"}, {"frequency_cm-1": 350, "symmetry": "Au", "allowed_in": "infrared", "gruneisen_parameter": 0.55, "slope_cm-1_per_GPa": 19.7, "kinetic_energy_and_motion": "O 99%; bends ReO₄ groups"}, {"frequency_cm-1": 353, "symmetry": "Bg", "allowed_in": "Raman", "gruneisen_parameter": 0.41, "slope_cm-1_per_GPa": 15.0, "kinetic_energy_and_motion": "O 94%; bends ReO₄ groups"}, {"frequency_cm-1": 357, "symmetry": "Ag", "allowed_in": "Raman", "gruneisen_parameter": 0.6, "slope_cm-1_per_GPa": 21.9, "kinetic_energy_and_motion": "O 95%; bends ReO₄ groups"}, {"frequency_cm-1": 393, "symmetry": "Ag", "allowed_in": "Raman", "gruneisen_parameter": 0.58, "slope_cm-1_per_GPa": 23.5, "kinetic_energy_and_motion": "O 95%; bends ReO₄ groups"}, {"frequency_cm-1": 395, "symmetry": "Bu", "allowed_in": "infrared", "gruneisen_parameter": 0.43, "slope_cm-1_per_GPa": 17.4, "kinetic_energy_and_motion": "O 84%; bends ReO₄ groups"}, {"frequency_cm-1": 916, "symmetry": "Ag", "allowed_in": "Raman", "gruneisen_parameter": -0.1, "slope_cm-1_per_GPa": -9.2, "kinetic_energy_and_motion": "O 89%; stretches Re–O antisymmetrically"}, {"frequency_cm-1": 933, "symmetry": "Bg", "allowed_in": "Raman", "gruneisen_parameter": -0.02, "slope_cm-1_per_GPa": -1.9, "kinetic_energy_and_motion": "O 89%; stretches Re–O antisymmetrically"}, {"frequency_cm-1": 934, "symmetry": "Bu", "allowed_in": "infrared", "gruneisen_parameter": -0.13, "slope_cm-1_per_GPa": -12.1, "kinetic_energy_and_motion": "O 90%; stretches Re–O antisymmetrically"}, {"frequency_cm-1": 952, "symmetry": "Au", "allowed_in": "infrared", "gruneisen_parameter": -0.04, "slope_cm-1_per_GPa": -3.8, "kinetic_energy_and_motion": "O 90%; stretches Re–O antisymmetrically"}, {"frequency_cm-1": 961, "symmetry": "Bu", "allowed_in": "infrared", "gruneisen_parameter": -0.07, "slope_cm-1_per_GPa": -6.7, "kinetic_energy_and_motion": "O 90%; stretches Re–O antisymmetrically"}, {"frequency_cm-1": 964, "symmetry": "Ag", "allowed_in": "Raman", "gruneisen_parameter": -0.12, "slope_cm-1_per_GPa": -11.7, "kinetic_energy_and_motion": "O 89%; stretches Re–O antisymmetrically"}, {"frequency_cm-1": 1033, "symmetry": "Bu", "allowed_in": "infrared", "gruneisen_parameter": -0.05, "slope_cm-1_per_GPa": -5.3, "kinetic_energy_and_motion": "O 100%; stretches Re–O symmetrically"}, {"frequency_cm-1": 1040, "symmetry": "Ag", "allowed_in": "Raman", "gruneisen_parameter": -0.07, "slope_cm-1_per_GPa": -7.8, "kinetic_energy_and_motion": "O 100%; stretches Re–O symmetrically"}], "bulk_modulus_GPa": 9.8, "percent_change_of_axes_for_1_percent_of_volume": {"a": 0.12, "b": -0.12, "c": 0.99}}, "ground_state": {"method": "r²SCAN+U+rVV10", "program": "dft", "energy_above_hull_meV_per_atom": 0, "magnetic_order": "ferromagnetic", "kind_of_order_is_decided_in_this_method": false}, "notes_on_the_results": {"notes": ["In its harmonic spectrum, by frozen waves, a mode at Γ or on the zone's boundary is too soft, beside the calculation's noise, to be sure of its frequency or that it's real.", "The remaining notes are on the crystal's structure and ground state.", "The crystal's relaxation began in space group P-3 with 11 atoms in the primitive cell, and didn't keep that symmetry.", "The magnetic order is undecided, since an order that lay near or below parallel spins in rougher runs has no final run on this structure."]}, "run_times": {"this_property": ["r²SCAN+U+rVV10 relaxation in a fixed cell, 9 runs (44 atoms, 84 k-points, spin-polarised): from 2.4 min (1 step) to 6.5 min (5 steps) on 16 vCPUs (AMD EPYC), summing to 47 min.", "r²SCAN+U+rVV10 finite-difference Γ-point phonons with their ground state, 3 runs (44 atoms, 16 k-points, spin-polarised): 23 to 34 min each on 16 vCPUs (Intel Xeon), summing to 83 min.", "Together these used 35 vCPU-hours."]}}